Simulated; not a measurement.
{"step": "Mo(HCl)(NH2)Cl3* → Mo(NH2)Cl3* + HCl*", "face": "β-Mo₂N(001)", "about": "Part of a network of reactions for the thermal atomic layer deposition of Mo2N on itself. The slab was cut from the crystal at rev-vdW-DF2's lattice (a = 4.244, c = 7.987 Å), and is 10.3 Å thick, with its lowest 67% of atoms held and Mo and N outermost. In rev-vdW-DF2 it had the lowest surface energy of 12 endings with the film's own formula, of 8 low-index faces that aren't polar, each in its smallest cell. In rev-vdW-DF2's tests of this slab with Cl, CO and an adatom, a finer k-mesh than the energies' moved an energy of adsorption by up to 0.03 eV (1.3%), a wider cell (where the site was the same) by 0.01 eV (0.4%), and more held layers by 0.01 eV (0.6%), where the percentages are of those energies' mean size. In rev-vdW-DF2 3.5% of the bulk crystal's phonon modes are imaginary, down to 125i cm⁻¹, so it may distort, though this slab didn't. By that functional's static energies this ending would take up more N wherever the film is stable, so a lone fragment here binds to a face that would probably be partly covered. Vibrations are taken on a rigid slab, so by the reduced mass the stretch of a bond to one of its N, other than H's, can be a quarter or more too low. The film is taken to be this form of the crystal, though it may grow in another, or be amorphous.", "method": "Plane-wave PAW DFT in our DFT code. rev-vdW-DF2 made the structures and vibrations, from starts that learned potentials proposed, and r²SCAN+rVV10, optB88-vdW and RPBE are single points on those structures. optB88-vdW is close kin to rev-vdW-DF2, so their agreement shows little, and RPBE has no dispersion, so it binds large fragments too weakly. A star marks what is adsorbed. Each fragment is alone in its cell on a clean face, where a film that grows is crowded and rough. Energies are electronic, with no zero-point energy unless they say so. The slab is Mo72N36, with its lowest 72 atoms held, in a cell of 1.08 nm² by 30 Å, with a dipole correction. Its k-mesh is 2×2 shifted for structures and 3×3 shifted for energies, which are extrapolated from a Gaussian smearing of 0.2 eV. Each energy had a search for lower electronic states. rev-vdW-DF2's also tested for a magnet, and the other methods have spin only where it found one. Wavenumbers are with the slab held still, so by the reduced mass the stretch of a bond to one of its atoms is too low, by up to about half where that atom is much the lighter. Reactants and products are each at their lowest found, and apart, from runs that aren't among those timed here. Atoms count as bonded within 1.22 times the sum of their covalent radii plus 0.1 Å, and hollows of different stacking aren't told apart.", "search": "The learned potential PET-MAD began 18 scans and 40 guesses with the bonds half made, and refined the lowest, which it also tried at 24 other places. Another learned potential climbed from 32 copies of the lowest tops. DFT tried 3 of the lowest paths, and a lower one may exist. Moves between sites and conformers are taken to be faster than the step. One calculator jumped between all these structures, which is the likely cause of any warning on its trajectory's energy.", "known_errors": ["Against 15 barriers of small molecules on Ru, Rh, Ir and NiAl, derived from measurements (three are those of functionals that match molecular beams, one of them RPBE), the mean absolute error was 0.41 eV (46% of the mean size) in rev-vdW-DF2, 0.50 (55%) in r²SCAN+rVV10, 0.35 (39%) in optB88-vdW and 0.16 (18%) in RPBE. On average rev-vdW-DF2 put the 7 from the gas 0.56 eV (77%) too low, the 5 splittings on the surface 0.29 eV (31%) too low and the 3 recombinations 0.28 eV (22%) too high. In rev-vdW-DF2, 29 differences between them of over 0.2 eV (0.87 on average) were 58% off, and 86% had the right sign. So rev-vdW-DF2 missed our pass mark (0.2 eV and 25%, with differences under 50% off and 85% right in sign). RPBE met it. Trends between faces are barely tested. No measured case had a halogen, a precursor or a large ligand, or was on Mo or a silicide.", "In all 26 whole reactions that were checked against tabulated enthalpies (of metal halides, carbonyls and RuO₄), all four methods put the way from the gaseous precursor to the film too far uphill, by a mean 1.6 to 1.9 eV a molecule (47% to 57% of the mean size). Their spread doesn't show this error, and how it's shared among the steps is unknown.", "A random 162 steps were searched again on PET-MAD alone, about three times as hard and from another seed. In rev-vdW-DF2 its top was over 0.1 eV lower (about 14% of a typical barrier) in 24, and that much higher in 11. Only 10 of the lower ones were converged saddles that lead to the products, and those were at most 0.5 eV lower.", "As a test of the program alone, VASP made r²SCAN+rVV10 single points on the same structures for 1099 steps of smaller fragments without spin. Its barriers differed from our DFT code's by a mean 0.004 eV (0.6% of their mean size), and by at most 0.03."], "outcome": "The top is a saddle that was converged on DFT's forces, with a negative curvature along its mode. DFT relaxations from its two sides gave the structures before and after it. Those could stop at 0.05 eV/Å, so either may be a shelf and no true minimum.", "top_above_the_reactants_eV": {"rev-vdW-DF2": 0.21, "r²SCAN+rVV10": 0.25, "optB88-vdW": 0.2, "RPBE": -0.02, "range": "0.27 eV, 159% of their mean size (0.05 eV without RPBE)"}, "reaction_energy_eV": {"rev-vdW-DF2": -0.06, "r²SCAN+rVV10": -0.07, "optB88-vdW": -0.06, "RPBE": 0.02, "range": "0.09 eV, of values near zero (0.01 eV without RPBE)", "signs": "too near zero to tell"}, "rates": {"about": "By transition-state theory, at kT/h over the highest in free energy of the top and the two sides, with no tunnelling, diffusion or count of equivalent paths. Where two fragments meet, a constant is per site, and is to be multiplied by both coverages. The adsorbate's atoms vibrate harmonically on a rigid slab, with imaginary modes and those under 50 cm⁻¹ raised to that, which understates the entropy of what is loosely bound.", "°C": [200, 300, 400], "forward": {"rev-vdW-DF2_zero_point_change_to_the_top_eV": -0.01, "rev-vdW-DF2_prefactor_over_the_top_at_300_°C_per_s": "5.4e+12", "log10_rate_constant_per_s": {"rev-vdW-DF2": [10.6, 11.0, 11.3], "r²SCAN+rVV10": [10.3, 10.7, 11.0], "optB88-vdW": [10.7, 11.1, 11.3], "RPBE": [13.0, 13.1, 13.0], "range": [2.7, 2.4, 2.0], "range_without_RPBE": [0.4, 0.4, 0.3]}}, "backward": {"rev-vdW-DF2_zero_point_change_to_the_top_eV": 0.0, "rev-vdW-DF2_prefactor_over_the_top_at_300_°C_per_s": "1.8e+12", "log10_rate_constant_per_s": {"rev-vdW-DF2": [9.3, 9.8, 10.2], "r²SCAN+rVV10": [8.8, 9.4, 9.9], "optB88-vdW": [9.4, 9.9, 10.2], "RPBE": [12.5, 12.6, 12.5], "range": [3.7, 3.2, 2.6], "range_without_RPBE": [0.6, 0.5, 0.3]}}}, "in_rev-vdW-DF2": {"apart": {"Mo(HCl)(NH2)Cl3*": "Mo to 4 Mo; Cl to 1 Mo (×3); N to 1 Mo", "Mo(NH2)Cl3*": "Mo to 4 Mo; Cl to 1 Mo (×3); N to 1 Mo", "HCl*": "Cl to 1 Mo"}, "along_the_path": {"before": {"eV_against_the_top_on_the_structures_mesh": -0.2, "parting_Mo1–Cl2_Å": 2.76, "bonded": "Mo to 4 Mo; Cl to 1 Mo (×3); N to 1 Mo"}, "top": {"eV_against_the_top_on_the_structures_mesh": 0.0, "parting_Mo1–Cl2_Å": 4.04, "bonded": "Mo to 4 Mo; Cl to 1 Mo (×3); N to 1 Mo"}, "after": {"eV_against_the_top_on_the_structures_mesh": -0.42, "parting_Mo1–Cl2_Å": 5.13, "bonded": "Mo to 4 Mo; Cl to 1 Mo (×4); N to 1 Mo"}}, "at_the_top": {"bonds_to_the_slab_Å": {"Mo1–Mo(s)": [2.84, 2.85, 2.89, 2.9], "Cl4–Mo(s)": [2.48], "Cl5–Mo(s)": [2.5], "Cl6–Mo(s)": [2.48], "N7–Mo(s)": [2.14]}, "own_bonds_Å": {"Cl2–H3": 1.3, "Mo1–Cl4": 2.44, "Mo1–Cl5": 2.44, "Mo1–Cl6": 2.42, "Mo1–N7": 2.08, "N7–H8": 1.03, "N7–H9": 1.03}, "bader_charge_e": -1.13, "bader_charges_e": {"Mo1": 1.04, "Cl2": -0.31, "H3": 0.29, "Cl4": -0.57, "Cl5": -0.59, "Cl6": -0.57, "N7": -1.15, "H8": 0.36, "H9": 0.36}, "work_function_eV": {"clean": 4.15, "with_it": 4.45}, "d_band_centre_of_the_bonded_atoms_when_clean_eV": -0.3, "moment_of_the_cell_μB": 0.87, "largest_move_of_a_slab_atom_Å": 0.12, "wavenumbers_cm-1": "19i 33 58 72 79 95 145 146 169 190 200 203 218 246 259 268 291 306 411 528 637 764 775 1492 2723 3316 3395", "structure_Å": "Mo1 0.00 0.00 1.76; Cl2 -0.39 -2.03 5.24; H3 0.57 -2.19 4.37; Cl4 1.70 1.68 2.21; Cl5 1.66 -1.71 2.26; Cl6 -1.71 1.64 2.25; N7 -1.48 -1.46 1.90; H8 -1.21 -2.35 2.33; H9 -2.36 -1.15 2.33; Mo(s) 1.48 1.47 -0.26; Mo(s) -1.49 -1.48 -0.24; Mo(s) -1.46 1.44 -0.21; Mo(s) 1.42 -1.48 -0.21"}}, "notes": ["In RPBE the top lies below the reactants or the products, so the barrier is only the rise to the higher of those."], "doubts": ["Some of these results are doubtful; see the notes after them."], "notes_on_the_results": {"doubts": ["Mo(HCl)(NH2)Cl3* has a moment in r²SCAN+rVV10 that differs from rev-vdW-DF2's by over 2 μB, so that energy may include the slab's own magnetism.", "Mo(NH2)Cl3* has a moment in r²SCAN+rVV10 that differs from rev-vdW-DF2's by over 2 μB, so that energy may include the slab's own magnetism.", "The top has a moment in r²SCAN+rVV10 that differs from rev-vdW-DF2's by over 2 μB, so that energy may include the slab's own magnetism."]}, "run_times": ["a search for a fragment's poses with the learned potential PET-MAD (117 atoms): 872 s on 16 vCPUs (AMD EPYC).", "a search for a step's saddles with the learned potential PET-MAD (117 atoms): 1,995 s on 16 vCPUs (Intel Xeon).", "rev-vdW-DF2 search for a saddle and its ends in our DFT code, with the learned potential PET-MAD choosing the steps, 2 runs (117 atoms): 404 to 20,321 s each on 16 vCPUs (AMD EPYC, Intel Xeon).", "rev-vdW-DF2 relaxation of a slab in our DFT code (108 atoms): 56 s on 16 vCPUs (AMD EPYC).", "rev-vdW-DF2 single point on a slab in our DFT code, with a search for lower electronic states, 2 runs (108 atoms): 44 to 733 s each on 16 vCPUs (AMD EPYC, Intel Xeon).", "r²SCAN+rVV10 single point on a slab in our DFT code, with a search for lower electronic states (108 atoms): 206 s on 16 vCPUs (AMD EPYC).", "optB88-vdW single point on a slab in our DFT code, with a search for lower electronic states (108 atoms): 107 s on 16 vCPUs (Intel Xeon).", "RPBE single point on a slab in our DFT code, with a search for lower electronic states (108 atoms): 61 s on 16 vCPUs (AMD EPYC).", "searches for saddles and their ends with a learned potential, and not DFT (117 atoms): 26 s on one shared H100.", "rev-vdW-DF2 single point on a slab in our DFT code, with a search for lower electronic states (117 atoms): 246 s on 32 vCPUs (AMD EPYC).", "r²SCAN+rVV10 single point on a slab in our DFT code, with a search for lower electronic states (117 atoms): 595 s on 32 vCPUs (AMD EPYC).", "optB88-vdW single point on a slab in our DFT code, with a search for lower electronic states (117 atoms): 757 s on 32 vCPUs (Intel Xeon).", "RPBE single point on a slab in our DFT code, with a search for lower electronic states (117 atoms): 200 s on 32 vCPUs (AMD EPYC).", "rev-vdW-DF2 force constants of an adsorbate by finite differences in our DFT code, 2 runs (117 atoms): 1,092 to 1,200 s each on 16 vCPUs (AMD EPYC)."]}